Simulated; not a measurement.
{"formula": "TlI", "space_group": "Pm-3m", "property": "Seebeck coefficient against doping and temperature", "of": {"carriers": "holes"}, "method": {"name": "Boltzmann equation at a constant relaxation time, on HSE06's bands with spin–orbit coupling, as our own script fitted them to its levels and r²SCAN's", "program": "The DFT code and BoltzTraP2 26.3.1", "known_error": "In our only tests with gaps over 1 eV in r²SCAN, on three oxides and TiCoSb, whose gaps reach 2.2 eV, it fell short of all 14 measured coefficients, typically by a third."}, "notes": ["BoltzTraP2 interpolated the bands from 232 k-points that symmetry leaves distinct, and misses further points near the edges by about 1 meV.", "Each mass is that of one parabolic band with as many holes and the same conductivity or Seebeck coefficient.", "While one sign of carrier conducts, the coefficient depends on how the relaxation time changes with energy, and not on its length. The second set of values has scattering in proportion to the density of states, which in doped crystals missed measurements by more, nearly always falling short, and sometimes had the wrong sign.", "Doping only moves the Fermi level in the static crystal's bands, which is crude at 10²¹ per cm³. Phonon drag and polarons are left out, and whether the crystal can be so doped or so heated isn't calculated.", "The remaining notes are on the crystal's structure and ground state.", "A real form can lie above another if it is made at high pressure or temperature. DFT can also misrank two forms, as r²SCAN puts rutile above anatase, and hcp Co above bcc.", "Without spin–orbit coupling, the gap in r²SCAN+rVV10 of a halide of Tl or Pb is typically about 10% too narrow.", "With spin–orbit coupling a gap in r²SCAN+rVV10 is usually too narrow, so it needn't be nearer the real one than the gap without."], "caution": "Some of these results are doubtful; see the notes after them.", "values": {"net_doping_per_cm3": [1e+18, 1e+19, 1e+20, 1e+21], "seebeck_coefficient_microvolt_per_K": {"300 K": [510, 323, 206, 135], "600 K": [736, 538, 351, 184], "900 K": [793, 598, 402, 211]}, "seebeck_coefficient_with_scattering_by_density_of_states_microvolt_per_K": {"300 K": [390, 200, 44, 27], "600 K": [554, 357, 175, 87], "900 K": [599, 464, 275, 138]}, "conductivity_over_relaxation_time_1e18_per_ohm_m_s": {"300 K": [0.066, 0.64, 5.4, 42], "600 K": [0.045, 0.45, 4.3, 39], "900 K": [0.039, 0.39, 3.8, 36]}, "undoped_seebeck_coefficient_microvolt_per_K": {"900 K": -224}, "undoped_seebeck_coefficient_with_scattering_by_density_of_states_microvolt_per_K": {"900 K": -689}, "undoped_conductivity_over_relaxation_time_1e18_per_ohm_m_s": {"900 K": 0.0036}, "undoped_carriers_of_each_sign_per_cm3": {"900 K": 2.7e+16}, "fermi_level_below_the_valence_band_top_eV": {"300 K": [-0.08, -0.01, 0.06, 0.16], "600 K": [-0.26, -0.14, -0.02, 0.13], "900 K": [-0.47, -0.29, -0.11, 0.08]}, "conductivity_mass_in_electron_masses": {"300 K": [0.43, 0.44, 0.52, 0.67], "600 K": [0.63, 0.63, 0.65, 0.72], "900 K": [0.73, 0.73, 0.73, 0.78]}, "seebeck_mass_in_electron_masses": {"300 K": [1.1, 1.2, 2.2, 5.3], "600 K": [3.3, 3.3, 3.5, 4.2], "900 K": [3.5, 3.5, 3.5, 3.5]}, "highest_power_factor_over_relaxation_time_1e10_W_per_m_K2_s": {"300 K": 77, "600 K": 130, "900 K": 160}, "doping_at_that_power_factor_per_cm3": {"300 K": 1e+21, "600 K": 1e+21, "900 K": 1e+21}, "seebeck_coefficient_at_that_power_factor_microvolt_per_K": {"300 K": 135, "600 K": 184, "900 K": 211}, "gap_of_these_bands_eV": 1.26}, "structure": {"cell": {"a": 4.186}, "sites": [["Tl", "1a", 0, 0, 0], ["I", "1b", 0.5, 0.5, 0.5]], "relaxed_in": "r²SCAN+rVV10", "starting_structure": "a calculated one from the Materials Project"}, "ground_state": {"method": "r²SCAN+rVV10", "program": "dft", "energy_above_hull_meV_per_atom": 9, "magnetic_order": "none"}, "notes_on_the_results": {"notes": ["The bands are r²SCAN's, corrected by a fit to HSE06's own levels at 58 k-points. Near the edges the fit misses a point that is left out of it by about 1 meV, on average.", "The bands have a gap of 1.26 eV, against a gap of 1.02 eV in r²SCAN with spin–orbit coupling.", "Within 0.3 eV of their top, the valence bands have maxima at X (3 valleys) and at a point near k = (0.18, 0.17, 0.17) (8 valleys, 0.12 eV lower). Here k is in the reciprocal axes of the conventional cell. Valleys with a barrier of under 15 meV between them count as one.", "At 900 K and light doping, the undoped crystal's own electrons and holes shrink the second set's values, which then hang on the gap.", "The undoped values hang on the gap, and the coefficient above all on the assumption that electrons and holes have the same relaxation time. At 900 K they hold only for a perfect crystal, since a real one's defects can outnumber so few carriers. At 300 and 600 K the gap is too wide for the sums to give them.", "The highest power factor is sought among the dopings of 10¹⁷ to 10²¹ per cm³ that give the coefficient the carriers' own sign, and leave the Fermi level within 0.5 eV of the gap. At 300, 600 and 900 K it is still rising at one of those limits.", "The remaining notes are on the crystal's structure and ground state.", "The crystal lies 9 meV per atom above another structure of this formula, a measured one (COD 9008981) in space group Cmcm."]}, "run_times": {"this_property": ["r²SCAN single point, 2 runs (2 atoms): 2 s (128 k-points) and 3 s (500 k-points) on 4 vCPUs.", "r²SCAN single point with band energies, 3 runs (2 atoms, 128 k-points): from 3 s (bands at 50 k-points) to 4 s (bands at 7 k-points) on 4 vCPUs, summing to 11 s.", "r²SCAN+SOC single point with band energies, 5 runs (2 atoms, 128 k-points): from 5 s (bands at 28 k-points) to 12 s (bands at 10 k-points) on 4 vCPUs, summing to 52 s.", "Gaussian-process model of a hybrid's correction to the bands, 3 runs: 1 s each on 4 vCPUs, summing to 3 s.", "HSE06+SOC single point with band energies, 2 runs (2 atoms, 5×5×5 k-mesh, light settings): 13 s (bands at 20 k-points) and 14 s (bands at 28 k-points) on 16 vCPUs (AMD EPYC).", "BoltzTraP2, band interpolation and Boltzmann transport (2 atoms, 5 bands, 232 irreducible k-points): 6 s on 4 vCPUs (AMD EPYC).", "BoltzTraP2, band interpolation and search for valleys (2 atoms, 5 bands, 232 irreducible k-points): 3 s on 4 vCPUs (AMD EPYC).", "Together these used 13 vCPU-minutes."]}}